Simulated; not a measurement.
{"formula": "Zr4Rh", "space_group": "I4/m", "property": "optical response and colour of a metal", "method": {"name": "r²SCAN", "program": "dft", "known_error": "In our tests on 21 metals, its reflectance near 633 nm missed the measured one by 4 percentage points in the median, but by 19 to 28 in copper, TiN and AuAl₂, and in an earlier test by 38 in VN."}, "notes": ["The spectrum is that of independent particles, without local fields or spin–orbit coupling. The free electrons' damping isn't calculated, but taken as 0.1 eV. The transitions between bands are smeared by 0.1 eV, and their lifetimes, which would smooth peaks and dips, are left out.", "A reflectance is a flat surface's at normal incidence, and the colour is that of its mirror reflection in daylight. They and ε are means over polarisations. The film is free-standing and has that mean ε, and the sunlight is AM1.5G. The sphere is far smaller than the wavelength, and a value for a range is a mean over photon energy.", "The lowest plasmon is taken as the first energy at which ε₁ rises through zero with an ε₂ under 2, or under 5 if that zero is sharp. The strongest peak of energy loss can lie far higher. Over 8 eV ε₁ often grazes zero, so the plasmon can be many eV wide, and another zero could have counted. Its energy hasn't been tested against measurement."], "structure": {"cell": {"a": 7.835, "c": 3.381}, "sites": [["Zr", "8h", 0.2206, 0.4139, 0], ["Rh", "2a", 0, 0, 0]], "relaxed_in": "r²SCAN", "starting_structure": "a calculated one from the Alexandria database"}, "values": {"unscreened_plasma_energy_of_free_electrons_eV": 4.27, "least_unscreened_plasma_energy_over_polarisations_eV": 3.79, "polarisation_of_plasmon_and_onset": "along c", "lowest_plasmon_eV": 12.76, "interband_onset_eV": null, "reflectance_percent": {"450 nm": 53, "550 nm": 58, "633 nm": 61, "650 nm": 62}, "permittivity_at_633_nm": {"ε1": -5.6, "ε2": 22}, "interband_ε2": {"0.5 eV": 72, "0.75 eV": 64, "1 eV": 43, "1.25 eV": 37, "1.5 eV": 31, "2 eV": 21, "3 eV": 14, "5 eV": 10}, "plasmonic_quality_−ε1/ε2_at_633_nm": 0.25, "colour_CIELAB": {"L*": 81, "a*": 0, "b*": 5, "C*": 5}, "sunlight_absorbed_by_an_opaque_piece_percent": 37, "daylight_through_a_10_nm_film_percent": 22, "width_of_hyperbolic_range_eV": 0.0, "absorption_of_a_small_sphere_in_water_um2_per_um3": {"400 to 700 nm": 15, "700 to 1350 nm": 4.2}, "mean_interband_ε2_from_800_to_2500_nm": 48}, "ground_state": {"method": "r²SCAN", "program": "dft", "energy_above_hull_meV_per_atom": 19, "magnetic_order": "none"}, "notes_on_the_results": {"notes": ["The free electrons' plasma energy is 4.27 eV (3.8 across c and 5.1 along c). The plasmon is given for light polarised along c, where the crystal conducts best. With the transitions between bands, the lowest plasmon lies at 12.76 eV, where that polarisation's ε₁ rises through zero and ε₂, with the free electrons' part, is 1.6.", "For light polarised along c, the ε₂ of the transitions between bands is already over 1 at 0.3 eV, the lowest energy that is looked at, so no onset is given. A clear window, in which it stays under 1 just above the plasmon, is looked for only where the plasmon lies under 5 eV.", "At 633 nm, depending on the polarisation, it reflects 58% across c and 66% along c, a contrast of 8 points.", "The absorption of a small sphere of it in water has no strong, clear peak between 0.5 and 5 eV, but rises to 51 μm² per μm³ by 5 eV. The sphere's plasmon needs ε₁ near −3.5 and a small ε₂."]}, "run_times": {"this_property": ["r²SCAN single point with independent-particle optics (5 atoms, 648 k-points, 90 bands, k·p interpolation between the k-points): 84 s on 4 vCPUs (Intel Xeon)."]}}